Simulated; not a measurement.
{"formula": "SnSbSe4", "space_group": "P2/m", "property": "relaxed structure and formation energy", "method": {"name": "r²SCAN+rVV10", "program": "dft", "known_error": "On layered crystals in our tests, it missed measured formation enthalpies by 0.08 eV per atom and volumes by 1.9% on average. Its competing phases and elements may have used any of our builds. Put on one zero, their energies agreed within 0.13 meV per atom in nine of ten, but about one magnetic run in fifty ended in another state."}, "notes": ["The values with spin–orbit coupling rest on a further run, with no atom moved. All the others leave it out.", "The hull is built from a list of measured and predicted phases of these elements, in the same method. Most of those were relaxed by a learned potential and then loosely by DFT, which in a few left the potential's cell as it was.", "The states at the Fermi level are averaged over about 0.1 eV.", "A label such as Se1 counts that element's sites, in the structure's order.", "The formation energy is relative to grey Sn, rhombohedral Sb and trigonal Se.", "Our list of phases has no other structure of this formula, so none was compared."], "values": {"formation_energy_eV_per_atom": -0.305, "energy_above_hull_meV_per_atom": 38, "cohesive_energy_eV_per_atom": 3.15, "band_gap_eV": 0.0, "states_at_fermi_level_per_eV_per_atom": 0.36, "unenhanced_sommerfeld_coefficient_mJ_per_K2_per_mol_of_atoms": 0.85, "density_g_per_cm3": 5.78, "volume_Å3_per_atom": 26.65, "magnetic_order": "none", "formation_energy_with_spin_orbit_eV_per_atom": -0.299, "band_gap_with_spin_orbit_eV": 0.0, "states_at_fermi_level_with_spin_orbit_per_eV_per_atom": 0.37, "dimensions_of_bonding": 2, "is_polar": false, "nearest_neighbours_Å": {"Sn–Se": 2.71, "Sb–Se": 2.77}, "neighbours": {"Sn": "6 Se (4 at 2.71 and 2 at 2.72 Å) [SnSe₆ octahedron]", "Sb": "6 Se (4 at 2.77 and 2 at 2.78 Å) [SbSe₆ octahedron]", "Se1": "1 Sn at 2.72 Å and 2 Sb at 2.77 Å", "Se2": "2 Sn at 2.71 Å and 1 Sb at 2.78 Å"}, "shortest_distances_of_other_pairs_Å": {"Sn–Sn": 3.82, "Sb–Sb": 3.82, "Sn–Sb": 3.86}, "lowest_mixture_of_other_formulas": [{"formula": "SbSe2", "space_group": "C2/m", "share_of_atoms": 0.5, "formation_energy_eV_per_atom": -0.242, "structure_is_by_analogy": true}, {"formula": "SnSe2", "space_group": "P-3m1", "share_of_atoms": 0.5, "formation_energy_eV_per_atom": -0.443, "structure_is_from": "the Materials Project"}], "energy_above_that_mixture_meV_per_atom": 38}, "structure": {"cell": {"a": 6.698, "b": 3.82, "c": 6.251, "beta": 91.13}, "sites": [["Sn", "1a", 0, 0, 0], ["Sb", "1e", 0.5, 0.5, 0], ["Se", "2m", 0.3307, 0, 0.2609], ["Se", "2n", 0.1557, 0.5, 0.7446]], "relaxed_in": "r²SCAN+rVV10", "before_relaxation": {"source": "a calculated one from the Alexandria database", "space_group": "P2/m", "cell": {"a": 6.752, "b": 3.884, "c": 6.878, "beta": 91.91}, "sites": [["Sn", "1a", 0, 0, 0], ["Sb", "1e", 0.5, 0.5, 0], ["Se", "2m", 0.3341, 0, 0.2383], ["Se", "2n", 0.1515, 0.5, 0.7655]]}}, "notes_on_the_results": {"notes": ["DFT reaches this structure both by itself and after a learned potential has taken the relaxation's first steps. No distortion of lower symmetry was looked for, except any that an order of spins or orbitals brings, so the crystal may be unstable against one.", "Through its 6 Se, Sn shares edges with 2 Sn and 4 Sb. Through its 6 Se, Sb shares edges with 4 Sn and 2 Sb.", "The strongest bonds, judged by their lengths, form layers, and the shortest contact between those is Se–Se at 3.67 Å.", "No moments survive from a start with parallel spins."]}, "run_times": {"relaxation_and_ground_state": ["The learned potential PET-MAD, first guess at the structure, which DFT may not use (6 atoms): 18 s on 4 vCPUs (AMD EPYC).", "r²SCAN+rVV10 single point, 3 runs (6 atoms): from 10 s (54 k-points, spin-polarised) to 12 s (216 k-points, light settings) on 4 vCPUs (AMD EPYC), summing to 32 s.", "r²SCAN+rVV10 single point (6 atoms, 216 k-points, spin-polarised, light settings): 7 s on 16 vCPUs (AMD EPYC).", "r²SCAN+rVV10 relaxation, 2 runs (6 atoms): 16 s (224 k-points, 8 steps) and 20 s (560 k-points, 6 steps) on 16 vCPUs (AMD EPYC).", "r²SCAN+rVV10 relaxation, 2 runs (6 atoms, 6 steps): 15 s (80 k-points) and 15 s (90 k-points) on 4 vCPUs (AMD EPYC).", "r²SCAN+rVV10 single point with band energies (6 atoms, 280 k-points, bands at 384 k-points): 22 s on 16 vCPUs (Intel Xeon).", "r²SCAN+rVV10 single point with density of states (6 atoms, 128 k-points, 1,024-point k-mesh for the density of states): 4 s on 16 vCPUs (AMD EPYC).", "r²SCAN+rVV10+SOC single point with density of states (6 atoms, 128 k-points, 1,024-point k-mesh for the density of states): 23 s on 16 vCPUs (AMD EPYC).", "Together these used 30 vCPU-minutes."]}}